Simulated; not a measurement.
{"formula": "CsTmSiS4", "space_group": "P2_12_12_1", "property": "electric field gradients and quadrupole couplings", "method": {"name": "r²SCAN+rVV10", "program": "our DFT code", "known_error": "In our tests on 74 crystals, 83 quadrupole couplings of various elements lay typically 10% from the measured ones, and within 25% four times in five, though small ones can be far off."}, "notes": ["The gradients are for atoms at rest. Vzz is the tensor's principal value of largest size. A coupling is the size of eQVzz/h, for the isotope's tabulated quadrupole moment Q (Stone, IAEA, INDC(NDS)-0833, 2021). A site's number counts its element's sites in the structure's order.", "Any hyperfine field from the 4f moments of Tm is left out.", "The remaining notes are on the crystal's structure and ground state.", "Tm is calculated as trivalent, with its 4f electrons held in the core, so their moment and levels are left out. Its PAW file is pslibrary's, regenerated with an added f projector that was set by agreement with VASP.", "Tm's empty 4f level may really lie below the conduction band, and narrow the gap.", "The gap in r²SCAN+rVV10 is usually too narrow, unless a real 4f level lies inside it."], "caution": "Some of these results are doubtful; see the notes after them.", "values": {"sites": {"Cs": {"Vzz_1e21_V_per_m2": 7.13, "asymmetry": 0.3, "isotope": "133Cs", "quadrupole_coupling_size_MHz": 0.591, "highest_NQR_line_MHz": 0.125}, "Tm": {"Vzz_1e21_V_per_m2": null}, "Si": {"Vzz_1e21_V_per_m2": -1.1, "asymmetry": 0.7}, "S1": {"Vzz_1e21_V_per_m2": 10.0, "asymmetry": 0.46, "Vzz_axis": "towards a neighbouring Si", "isotope": "33S", "quadrupole_coupling_size_MHz": 16.8, "highest_NQR_line_MHz": 8.7}, "S2": {"Vzz_1e21_V_per_m2": 8.33, "asymmetry": 0.25, "Vzz_axis": "towards a neighbouring Si", "isotope": "33S", "quadrupole_coupling_size_MHz": 14.0, "highest_NQR_line_MHz": 7.06}, "S3": {"Vzz_1e21_V_per_m2": 9.07, "asymmetry": 0.09, "Vzz_axis": "towards a neighbouring Si", "isotope": "33S", "quadrupole_coupling_size_MHz": 15.2, "highest_NQR_line_MHz": 7.62}, "S4": {"Vzz_1e21_V_per_m2": 8.47, "asymmetry": 0.41, "Vzz_axis": "towards a neighbouring Si", "isotope": "33S", "quadrupole_coupling_size_MHz": 14.2, "highest_NQR_line_MHz": 7.3}}}, "structure": {"cell": {"a": 6.25, "b": 6.625, "c": 17.516}, "sites": [["Cs", "4a", 0.0009, 0.0104, 0.0309], ["Tm", "4a", 0.2081, 0.5185, 0.7282], ["Si", "4a", 0.2099, 0.0211, 0.3321], ["S", "4a", 0.0578, 0.5158, 0.0958], ["S", "4a", 0.0632, 0.7458, 0.8523], ["S", "4a", 0.1011, 0.2454, 0.8431], ["S", "4a", 0.1039, 0.0787, 0.2194]], "relaxed_in": "r²SCAN+rVV10", "starting_structure": "a measured one from the Crystallography Open Database"}, "ground_state": {"method": "r²SCAN+rVV10", "program": "our DFT code", "energy_above_hull_meV_per_atom": 0, "magnetic_order_without_4f_moments": "none"}, "notes_on_the_results": {"notes": ["In 10²¹ V/m², Vzz comes out as +8.62 (asymmetry 0.95) at Tm. That isn't given as a value, since the 4f electrons are frozen as a round shell, which leaves out their own gradient.", "By Löwdin's projections, S1's p orbital along the axis of Vzz holds 1.36 electrons, and the two across it 1.67 each on average; S3's p orbital along the axis of Vzz holds 1.38 electrons, and the two across it 1.65 each on average; S4's p orbital along the axis of Vzz holds 1.38 electrons, and the two across it 1.66 each on average. These counts move charge from anions to cations, so they compare only between sites with like neighbours, and to about 0.03 electron. In our tests such counts followed large changes of a gradient, but not always those of about 10%.", "Where the asymmetry is near 1, Vzz's sign and axis say little."]}, "run_times": {"this_property": ["Our DFT code, r²SCAN+rVV10 single point with electric field gradients (28 atoms, 60 k-points): 23 s on 16 vCPUs (AMD EPYC).", "Our DFT code, r²SCAN+rVV10 single point (28 atoms, 60 k-points): 40 s on 16 vCPUs (AMD EPYC).", "Together these used 17 vCPU-minutes."]}}